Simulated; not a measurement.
{"series": "Guests making the same hops into vacancies of amorphous Ru₅₀Ta₅₀, in which only the guest changes", "guest": "Y", "host": "amorphous Ru₅₀Ta₅₀", "what": "One Y atom on a site of Ru or Ta, hopping into a vacancy of that site's element beside it. A real glass needn't diffuse by vacancies, which can close up, above all when it's warm.", "method": "Plane-wave PAW DFT in our DFT code, in neutral cells at the host's own lattice, with a Gaussian smearing of 0.1 eV and no vibrational terms. r²SCAN relaxed the atoms to about 0.025 eV/Å, and ran climbing-image elastic bands to 0.06, at the one k-point (¼, ¼, ¼) and without the program's default test that a top has only one unstable direction. Its energies are single points with a search for lower electronic states, on a shifted 2×2×2 mesh, with a smooth cutoff centred on 510 eV, and are extrapolated to no smearing. PBEsol and RPBE have the same structures, scaled to the host's volume in that functional, with no relaxation or search of their own, so a very low barrier can come out negative. They start from r²SCAN's state, or for a foreign guest from V to Ni afresh, with a moment on it.", "search": "The learned potential PET-MAD-S 1.6 tried 24 random vacancies, each with up to three of its nearest like atoms. 15 stayed open at both ends of a hop with a barrier, and each took its easiest such hop. r²SCAN ran 12 of them for the host's own atom, and these are among those that it confirmed. So they aren't a fair sample of all its sites, and probably favour that atom over a guest. A guest starts from that atom's band. The potential also relaxed three bowed paths for it, and r²SCAN ran the lowest that went another way, if that was about as low. Other neighbours' hops, and the vacancy's way back round the guest, weren't tried.", "definitions": "The substitution energy is that of exchanging a host atom for the guest, with both elements as reservoirs. It and the binding count from any lower state to which the host relaxed once its atom was put back (host_settled_by_eV). A vacancy's formation energy is against its own element too. The binding is positive where the guest makes the vacancy cheaper to form. The barrier is the path's top over its start. The activation over the host's own atom is the guest's barrier, less that atom's on the same hop and less the binding. An element's reference is its crystal, relaxed in each functional: hexagonal close-packed Y (μB an atom: 0.7 in r²SCAN, though the real metal is no magnet); hexagonal close-packed Ru; body-centred cubic Ta. A rate is (kT/h) exp(−barrier/kT), with that prefactor assumed, for a guest that is already at the start. It ignores the hop back, and so is no rate of diffusion. Neighbours lie within 0.45 Å of the sum of the two covalent radii. Charges and volumes are Bader's, and are null where the program warned of unstable basins at or beside the guest, and for Be, whose charges proved erratic. Moments are Hirshfeld's, and in a host that is otherwise no magnet a small one on the cell alone may be an artefact. atoms_near lists those within 3.6 Å of the guest, by their x, y and z from it in Å. band is at the one k-point, and gives each image's distance of the guest from its start in Å, and its energy in eV. Of the other bands, an unfinished one was usually stopped as too high, so its top is no saddle, and one to no well ends under 0.05 eV below its top. band's_warnings are the program's own codes. estimated_change_at_a_relaxed_volume_eV comes from the pressures and the bulk modulus, and isn't included in any value.", "lab_check": "This missed its check. In 14 cases in glasses of metals alone, changes between guests in the main method's mean activation over the host's own atom were set against those in measured activation energies of diffusion (Hahn et al., 1987; Dörner and Mehrer, 1991; Sharma et al., 1994; Faupel et al., 2003). They were off by a mean of 0.28 eV, or 99% of their measured size, and 3 of the 6 over 0.3 eV had the right sign. No barrier, binding, substitution energy or vacancy's energy was checked by itself.", "known_errors": "Sites differ, and one guest's barriers in one host scatter by a median 60% of their mean. A missed path leaves a barrier too high. Twice as many bowed paths from another seed moved 48 barriers by a mean of 0.000 eV (0.0% of their mean size). Going from the one k-point to the mesh moved 1309 barriers of voids and vacancies by a mean of 0.05 eV (5% of their mean size), and a 3×3×3 mesh then moved 16 voids' barriers by a mean of 0.02 eV (1% of their mean size). VASP's r²SCAN, on the same structures, differed from 23 barriers by a mean of 0.005 eV (0.5% of their mean size). The test of a top's order left 13 voids' barriers unchanged, 12 of them in metallic glasses. Three more, in trial cells of nitrides, gave no comparison, as the repeat found a lower start. No larger cell was tried.", "the_host": {"cells": "3 periodic cells with no surface, chosen from four or five for a low energy and no strong Bragg peak, though so small a cell can be partly ordered or demixed. Learned potentials quenched them from the melt (NEP89, under 1 GPa, at about 9 K/ps; PET-MAD-S 1.6 at about 60 and 70 K/ps). The learned PET-MAD-S 1.6 annealed each briefly and kept whichever of 550 or more local disturbances, swaps of unlike atoms among them, lowered it, and r²SCAN relaxed it to about zero stress. Such a glass can still settle further, and a deposited film can be more porous, less pure or crystalline.", "atoms_in_a_cell": {"Ru": 50, "Ta": 50}, "in_r²SCAN_without_spin": {"density_g_cm3": 14.5, "one_cell's_rough_bulk_modulus_GPa": 250, "states_at_the_Fermi_level_per_eV_and_atom": 0.72, "mean_Bader_charges_e": {"Ru": -1.0, "Ta": 1.0}}}, "over_the_hops": {"on_Ru_sites": {"substitution_energy_eV": {"count": 2, "mean": {"r²SCAN": 2.13, "PBEsol": 2.0, "RPBE": 1.99}, "r²SCAN's_range": [1.98, 2.28], "r²SCAN's_standard_error": 0.15, "methods'_agreement_beyond_0.05_eV": {"on_each_member's_sign": {"agree": 2, "disagree": 0}, "on_each_pair's_order": {"agree": 1, "disagree": 0}}}, "binding_to_the_vacancy_eV": {"count": 1, "mean": {"r²SCAN": 0.73, "PBEsol": 0.71, "RPBE": 0.68}, "methods'_agreement_beyond_0.05_eV": {"on_each_member's_sign": {"agree": 1, "disagree": 0}}}, "barrier_eV": {"count": 2, "mean": {"r²SCAN": 0.09, "PBEsol": 0.04, "RPBE": 0.04}, "r²SCAN's_range": [0.08, 0.1], "r²SCAN's_standard_error": 0.01, "methods'_agreement_beyond_0.05_eV": {"on_each_member's_sign": {"agree": 0, "disagree": 0, "too_close_to_tell": 2}, "on_each_pair's_order": {"agree": 0, "disagree": 0, "too_close_to_tell": 1}}}, "activation_over_the_host's_own_atom_eV": {"count": 1, "mean": {"r²SCAN": -1.83, "PBEsol": -1.76, "RPBE": -1.65}, "methods'_agreement_beyond_0.05_eV": {"on_each_member's_sign": {"agree": 1, "disagree": 0}}}}, "on_Ta_sites": {"substitution_energy_eV": {"count": 2, "mean": {"r²SCAN": 0.84, "PBEsol": 0.74, "RPBE": 0.77}, "r²SCAN's_range": [0.68, 1.0], "r²SCAN's_standard_error": 0.16, "methods'_agreement_beyond_0.05_eV": {"on_each_member's_sign": {"agree": 2, "disagree": 0}, "on_each_pair's_order": {"agree": 1, "disagree": 0}}}, "binding_to_the_vacancy_eV": {"count": 1, "mean": {"r²SCAN": 0.46, "PBEsol": 0.42, "RPBE": 0.43}, "methods'_agreement_beyond_0.05_eV": {"on_each_member's_sign": {"agree": 1, "disagree": 0}}}, "barrier_eV": {"count": 1, "mean": {"r²SCAN": 0.46, "PBEsol": 0.38, "RPBE": 0.44}, "methods'_agreement_beyond_0.05_eV": {"on_each_member's_sign": {"agree": 1, "disagree": 0}}}, "activation_over_the_host's_own_atom_eV": {"count": 1, "mean": {"r²SCAN": -1.18, "PBEsol": -1.05, "RPBE": -1.06}, "methods'_agreement_beyond_0.05_eV": {"on_each_member's_sign": {"agree": 1, "disagree": 0}}}}}, "hops": [{"hop": 1, "cell": 1, "between_sites_of": "Ru", "no_binding": "The guest's places with and without the vacancy are 1.3 Å apart, so the difference between two sites might count as binding.", "doubts": ["Some of these results are doubtful; see the notes after them."], "barrier_eV": {"r²SCAN": 0.08, "PBEsol": 0.05, "RPBE": 0.02}, "end_over_start_eV": {"r²SCAN": 0.04, "PBEsol": 0.03, "RPBE": -0.02}, "substitution_energy_eV": {"r²SCAN": 2.28, "PBEsol": 2.16, "RPBE": 2.15}, "barrier_of_the_host's_own_atom_eV": {"r²SCAN": 0.21, "PBEsol": 0.24, "RPBE": 0.19}, "vacancy's_formation_energy_with_no_guest_eV": {"r²SCAN": 2.15, "PBEsol": 2.3, "RPBE": 2.03}, "log10_of_the_hop's_rate_per_s": {"100 °C": {"r²SCAN": 11.8, "PBEsol": 12.2, "RPBE": 12.7, "spread": 0.9}, "400 °C": {"r²SCAN": 12.6, "PBEsol": 12.8, "RPBE": 13.0, "spread": 0.4}}, "in_r²SCAN": {"with_no_vacancy": {"distance_from_the_site_Å": 0.2, "neighbours": {"Ru": {"count": 7, "shortest_Å": 2.64, "mean_Å": 2.92}, "Ta": {"count": 6, "shortest_Å": 2.79, "mean_Å": 2.98}}, "charge_e": 1.29, "volume_Å³": 12.9, "moment_μB": 0.0}, "at_the_start": {"neighbours": {"Ru": {"count": 7, "shortest_Å": 2.51, "mean_Å": 3.21}, "Ta": {"count": 8, "shortest_Å": 2.8, "mean_Å": 3.15}}, "charge_e": 1.34, "volume_Å³": 14.4, "moment_μB": 0.0, "atoms_near": "Ru -1.39 -2.01 -0.57; Ta 0.90 2.24 1.43; Ta -2.31 0.13 1.79; Ta 2.46 0.94 -1.34; Ta 0.73 -1.51 -2.46; Ru -0.52 -2.44 1.99; Ru 0.70 2.92 -1.16; Ta 2.14 -1.04 2.23; Ru -1.44 2.87 0.71; Ru 2.83 -1.61 -0.47; Ta 0.05 1.39 -2.99; Ru 0.03 -0.01 3.33; Ta -2.28 -0.22 -2.60; Ta 0.81 -3.39 0.09"}, "at_the_top": {"neighbours": {"Ru": {"count": 6, "shortest_Å": 2.74, "mean_Å": 3.03}, "Ta": {"count": 7, "shortest_Å": 2.79, "mean_Å": 3.14}}, "charge_e": 1.26, "volume_Å³": 14.5, "moment_μB": 0.0, "atoms_near": "Ru -0.28 -2.72 -0.08; Ru -0.25 2.40 1.40; Ta -1.24 -0.66 2.41; Ta -1.40 -0.99 -2.32; Ta 1.01 0.75 -2.60; Ru 1.71 2.25 -0.64; Ta 1.93 1.00 1.96; Ru -2.97 -0.92 -0.35; Ru -2.45 1.75 -1.12; Ta 1.62 -2.18 -1.89; Ta 3.29 0.22 -0.77; Ru -2.90 1.09 1.40"}, "moving_most_across_the_top": "the guest", "at_the_end": {"neighbours": {"Ru": {"count": 6, "shortest_Å": 2.69, "mean_Å": 2.94}, "Ta": {"count": 7, "shortest_Å": 2.81, "mean_Å": 3.17}}, "charge_e": 1.26, "volume_Å³": 14.2, "moment_μB": 0.0}, "jump_Å": 1.62, "neighbours_left_behind": 6, "other_atoms_that_moved_over_1_Å": [], "band": [[0.0, 0.0], [0.1, -0.01], [0.4, -0.02], [0.9, 0.07], [1.3, 0.1], [1.5, 0.1], [1.6, 0.08]], "band's_warnings": ["neb_end_point"], "moved_with_spin": false, "rise_in_the_cell's_pressure_from_start_to_top_GPa": 0.16, "estimated_change_at_a_relaxed_volume_eV": {"barrier": -0.01}}, "notes_on_the_results": {"doubts": ["The end lies under 0.05 eV below the top, on the band or in the single points, so the guest may fall straight back."]}}, {"hop": 2, "cell": 1, "between_sites_of": "Ta", "no_barrier": "From both sites the guest relaxed to within 1 Å of one place, so it makes no hop between them.", "no_binding": "The guest's places with and without the vacancy are 2.8 Å apart, so the difference between two sites would count as binding.", "doubts": ["At the start, the guest lies over 1 Å from its place in the hop of the host's own atom."], "substitution_energy_eV": {"r²SCAN": 1.0, "PBEsol": 0.85, "RPBE": 0.92}, "barrier_of_the_host's_own_atom_eV": {"r²SCAN": 0.49, "PBEsol": 0.47, "RPBE": 0.48}, "vacancy's_formation_energy_with_no_guest_eV": {"r²SCAN": 2.5, "PBEsol": 2.61, "RPBE": 2.3}, "in_r²SCAN": {"with_no_vacancy": {"distance_from_the_site_Å": 0.1, "neighbours": {"Ru": {"count": 8, "shortest_Å": 2.84, "mean_Å": 3.09}, "Ta": {"count": 7, "shortest_Å": 2.76, "mean_Å": 3.09}}, "charge_e": 1.4, "volume_Å³": 13.4, "moment_μB": 0.0}, "at_the_start": {"neighbours": {"Ru": {"count": 9, "shortest_Å": 2.64, "mean_Å": 3.04}, "Ta": {"count": 6, "shortest_Å": 3.03, "mean_Å": 3.39}}, "charge_e": 1.55, "volume_Å³": 14.0, "moment_μB": 0.0, "atoms_near": "Ru -1.97 -1.54 0.82; Ru 1.43 -0.13 -2.41; Ru 0.21 2.13 -1.91; Ru 2.64 1.37 -0.10; Ru -1.38 2.50 0.94; Ta 1.67 -2.42 -0.73; Ta 1.25 1.58 2.35; Ru -0.71 -2.24 -2.11; Ru 2.60 -0.62 1.70; Ta -1.75 0.57 2.68; Ru 0.25 -0.86 3.23; Ta -3.26 0.84 -0.09; Ru 0.79 -2.92 1.58"}}}, {"hop": 3, "cell": 2, "between_sites_of": "Ru", "barrier_eV": {"r²SCAN": 0.1, "PBEsol": 0.03, "RPBE": 0.07}, "end_over_start_eV": {"r²SCAN": -0.24, "PBEsol": -0.31, "RPBE": -0.24}, "substitution_energy_eV": {"r²SCAN": 1.98, "PBEsol": 1.83, "RPBE": 1.82}, "binding_to_the_vacancy_eV": {"r²SCAN": 0.73, "PBEsol": 0.71, "RPBE": 0.68}, "activation_over_the_host's_own_atom_eV": {"r²SCAN": -1.83, "PBEsol": -1.76, "RPBE": -1.65}, "barrier_of_the_host's_own_atom_eV": {"r²SCAN": 1.19, "PBEsol": 1.08, "RPBE": 1.04}, "vacancy's_formation_energy_with_no_guest_eV": {"r²SCAN": 2.29, "PBEsol": 2.21, "RPBE": 2.06}, "log10_of_the_hop's_rate_per_s": {"100 °C": {"r²SCAN": 11.5, "PBEsol": 12.5, "RPBE": 11.9, "spread": 1.0}, "400 °C": {"r²SCAN": 12.4, "PBEsol": 12.9, "RPBE": 12.6, "spread": 0.5}}, "in_r²SCAN": {"with_no_vacancy": {"distance_from_the_site_Å": 0.3, "neighbours": {"Ru": {"count": 6, "shortest_Å": 2.67, "mean_Å": 2.96}, "Ta": {"count": 9, "shortest_Å": 2.88, "mean_Å": 3.22}}, "charge_e": 1.36, "volume_Å³": 13.3, "moment_μB": 0.0}, "at_the_start": {"neighbours": {"Ru": {"count": 6, "shortest_Å": 2.71, "mean_Å": 3.16}, "Ta": {"count": 9, "shortest_Å": 2.84, "mean_Å": 3.33}}, "charge_e": 1.4, "volume_Å³": 14.8, "moment_μB": 0.0, "atoms_near": "Ru 1.13 -1.62 1.86; Ru -1.74 -0.79 -2.04; Ta 1.94 1.54 1.40; Ta 0.10 1.49 -2.55; Ta -0.14 -2.92 -0.69; Ru -0.69 0.35 2.94; Ta -0.48 3.04 0.06; Ru -2.51 1.68 -1.05; Ta -3.24 -0.75 0.05; Ru 2.08 2.48 -1.06; Ta -1.51 -2.38 1.98"}, "at_the_top": {"neighbours": {"Ru": {"count": 6, "shortest_Å": 2.7, "mean_Å": 3.15}, "Ta": {"count": 8, "shortest_Å": 2.84, "mean_Å": 3.24}}, "charge_e": 1.38, "volume_Å³": 14.8, "moment_μB": 0.0, "atoms_near": "Ru 1.19 -1.65 1.79; Ru -1.71 -0.76 -2.05; Ta 1.98 1.49 1.40; Ta 0.14 1.45 -2.56; Ta -0.07 -2.92 -0.70; Ru -0.65 0.33 2.92; Ta -0.45 3.02 0.07; Ru -2.50 1.71 -1.04; Ta -3.22 -0.71 0.04; Ru 2.12 2.46 -1.06; Ta -1.48 -2.35 1.99"}, "moving_most_across_the_top": "Ru, 6.7 Å from the guest", "at_the_end": {"neighbours": {"Ru": {"count": 5, "shortest_Å": 2.85, "mean_Å": 3.04}, "Ta": {"count": 9, "shortest_Å": 2.91, "mean_Å": 3.23}}, "charge_e": 1.44, "volume_Å³": 14.4, "moment_μB": 0.0}, "jump_Å": 1.78, "neighbours_left_behind": 5, "other_atoms_that_moved_over_1_Å": [], "band": [[0.0, 0.0], [0.0, 0.07], [0.0, 0.09], [0.1, 0.08], [0.3, 0.06], [0.7, 0.05], [1.0, 0.0], [1.3, -0.13], [1.6, -0.24], [1.7, -0.31], [1.8, -0.36]], "moved_with_spin": false, "rise_in_the_cell's_pressure_from_start_to_top_GPa": -0.2, "estimated_change_at_a_relaxed_volume_eV": {"barrier": 0.01}}}, {"hop": 4, "cell": 3, "between_sites_of": "Ta", "barrier_eV": {"r²SCAN": 0.46, "PBEsol": 0.38, "RPBE": 0.44}, "end_over_start_eV": {"r²SCAN": -0.55, "PBEsol": -0.73, "RPBE": -0.5}, "substitution_energy_eV": {"r²SCAN": 0.68, "PBEsol": 0.62, "RPBE": 0.62}, "binding_to_the_vacancy_eV": {"r²SCAN": 0.46, "PBEsol": 0.42, "RPBE": 0.43}, "activation_over_the_host's_own_atom_eV": {"r²SCAN": -1.18, "PBEsol": -1.05, "RPBE": -1.06}, "barrier_of_the_host's_own_atom_eV": {"r²SCAN": 1.18, "PBEsol": 1.02, "RPBE": 1.07}, "vacancy's_formation_energy_with_no_guest_eV": {"r²SCAN": 3.33, "PBEsol": 3.53, "RPBE": 3.11}, "log10_of_the_hop's_rate_per_s": {"100 °C": {"r²SCAN": 6.6, "PBEsol": 7.7, "RPBE": 6.9, "spread": 1.1}, "400 °C": {"r²SCAN": 9.7, "PBEsol": 10.3, "RPBE": 9.8, "spread": 0.6}}, "in_r²SCAN": {"with_no_vacancy": {"distance_from_the_site_Å": 0.0, "neighbours": {"Ru": {"count": 9, "shortest_Å": 2.71, "mean_Å": 2.96}, "Ta": {"count": 6, "shortest_Å": 2.96, "mean_Å": 3.24}}, "charge_e": 1.54, "volume_Å³": 13.0, "moment_μB": 0.0}, "at_the_start": {"neighbours": {"Ru": {"count": 9, "shortest_Å": 2.69, "mean_Å": 2.99}, "Ta": {"count": 5, "shortest_Å": 2.99, "mean_Å": 3.35}}, "charge_e": 1.56, "volume_Å³": 13.9, "moment_μB": 0.0, "atoms_near": "Ru -2.48 0.34 1.00; Ru -1.92 -0.61 -1.85; Ru 1.39 0.59 -2.39; Ru -1.16 2.69 0.05; Ru 1.34 -2.36 1.10; Ta 1.83 -0.01 2.36; Ru 1.22 -2.10 -1.80; Ru -0.67 1.51 2.67; Ru -1.13 -1.43 2.70; Ta 3.12 -0.95 -0.43; Ru 2.97 1.53 0.05; Ta -1.16 1.85 -2.55; Ta 1.17 2.82 1.69"}, "at_the_top": {"neighbours": {"Ru": {"count": 8, "shortest_Å": 2.61, "mean_Å": 2.94}, "Ta": {"count": 6, "shortest_Å": 3.3, "mean_Å": 3.59}}, "charge_e": 1.53, "volume_Å³": 14.5, "moment_μB": 0.0, "atoms_near": "Ru 2.01 -1.37 0.97; Ru -2.02 1.43 0.88; Ru -1.45 0.75 -2.07; Ru -0.68 -0.38 2.71; Ru 1.74 -1.03 -1.97; Ru 1.60 1.73 -2.10; Ta 2.24 1.09 2.16; Ru -0.38 3.30 -0.27; Ta -0.35 -2.02 -2.78; Ta 1.19 -3.24 -0.68; Ru -0.11 2.53 2.47; Ta -3.51 -0.06 -0.70"}, "moving_most_across_the_top": "the guest", "at_the_end": {"neighbours": {"Ru": {"count": 10, "shortest_Å": 2.69, "mean_Å": 3.03}, "Ta": {"count": 6, "shortest_Å": 3.08, "mean_Å": 3.36}}, "charge_e": 1.55, "volume_Å³": 13.6, "moment_μB": 0.0}, "jump_Å": 2.73, "neighbours_left_behind": 8, "other_atoms_that_moved_over_1_Å": [], "band": [[0.0, 0.0], [0.2, 0.08], [0.7, 0.34], [1.2, 0.47], [1.8, 0.27], [2.2, -0.2], [2.6, -0.51], [2.7, -0.57]], "moved_with_spin": false, "rise_in_the_cell's_pressure_from_start_to_top_GPa": -0.49, "estimated_change_at_a_relaxed_volume_eV": {"barrier": 0.01}}}], "run_times": ["r²SCAN relaxations and elastic bands in our DFT code, for a hop into a vacancy, 4 runs (99 atoms): 35 to 49 s each on one H200.", "searches for lower electronic states, and single points in r²SCAN, PBEsol and RPBE, in our DFT code, 7 runs (99 to 100 atoms): 46 to 170 s each on one H200.", "a search for paths on the learned potential PET-MAD-S 1.6, 4 runs (99 atoms): 46 to 412 s each on 4 vCPUs (AMD EPYC, Intel Xeon).", "r²SCAN relaxations and elastic bands in our DFT code, for a hop into a vacancy, 4 runs (99 atoms): 22 to 58 s each on one H100.", "searches for lower electronic states, and single points in r²SCAN, PBEsol and RPBE, in our DFT code, 8 runs (99 to 100 atoms): 60 to 168 s each on one H100.", "r²SCAN relaxations in our DFT code, of a guest on the host's site, 4 runs (100 atoms): 256 to 1,646 s each on 8 vCPUs (AMD EPYC, Intel Xeon).", "r²SCAN relaxation of an element's crystal in our DFT code, 3 runs (1 to 2 atoms): 11 to 22 s each on 8 vCPUs (AMD EPYC).", "PBEsol relaxation of an element's crystal in our DFT code, 3 runs (1 to 2 atoms): 8 to 14 s each on 8 vCPUs (AMD EPYC).", "RPBE relaxation of an element's crystal in our DFT code, 3 runs (1 to 2 atoms): 8 to 13 s each on 8 vCPUs (AMD EPYC)."]}